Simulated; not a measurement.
{"series": "the reactions of one S vacancy (at S10, a vacancy of S) in a stack of amorphous SiO₂ on monolayer MoS₂, by the reagent", "what_changes": "the reagent", "about": "These values are gathered from the members' own records, and the series may have further members that aren't given here. A pair of members is compared in the methods that have both. The methods disagree on it if two put it in opposite orders, each by more than any stated margin, and it's otherwise too close to tell if one is within that margin. Signs are counted likewise. A percentage is null where the mean size is within the margin. Agreement between methods doesn't show that they're right.", "quantities": [{"quantity": "the barrier from the start, in eV", "methods_and_checks": [{"for": ["H that leaves", "a proton that strips its H"], "about": "Plane-wave PAW DFT, with waves that fade out about a cutoff of 510 eV and end at 561, the one k-point (¼, ¼, ¼) and 0.01 eV of Gaussian smearing. A learned potential proposed each route, and r²SCAN and HSE06 each relaxed its ends and its elastic band, unless a member's note says otherwise. The other hybrids are single points on HSE06's path, and the other functionals on r²SCAN's. Each member has its own lowest route, so the partner atoms can differ, as well as what the series changes. A route has a start and an end. Each is this route's own local minimum, with the reactants or the products side by side, and their lowest form can lie well under it. In this stack r²SCAN has rVV10 and HSE06 has D3(BJ), and the others have no dispersion. Against 10 measured activation energies of H₂'s reaction with dangling bonds and of the H's loss, with zero-point terms, HSE06 was 0.35 eV off on average (16% of their size). That missed our marks, but beat predicting no change between like cases. The others' mean misses were: HISS 0.36 eV (17%), r²SCAN 0.39 eV (18%). At the Si and Ge of a channel, its barriers counted from H₂ in the gas were on average 0.33 eV too low (21%), and its energies to free an H atom 0.48 eV too high (18%). Some of the measured barriers count from H₂ dissolved in the oxide, which could move that first error by 0.1 eV (6%) either way. Those are all in Si, SiGe, SiC or SiO₂, and no other material's, passivant's or step's energy was checked."}, {"for": ["H₂"], "about": "Plane-wave PAW DFT, with waves that fade out about a cutoff of 510 eV and end at 561, the one k-point (¼, ¼, ¼) and 0.01 eV of Gaussian smearing. A learned potential proposed each route, and r²SCAN and HSE06 each relaxed its ends and its elastic band, unless a member's note says otherwise. The other hybrids are single points on HSE06's path, and the other functionals on r²SCAN's. Each member has its own lowest route, so the partner atoms can differ, as well as what the series changes. A route has a start and an end. Each is this route's own local minimum, with the reactants or the products side by side, and their lowest form can lie well under it. A site alone was relaxed once from the clean stack's structure, with no search for lower forms. In this stack r²SCAN has rVV10 and HSE06 has D3(BJ), and the others have no dispersion. Against 10 measured activation energies of H₂'s reaction with dangling bonds and of the H's loss, with zero-point terms, HSE06 was 0.35 eV off on average (16% of their size). That missed our marks, but beat predicting no change between like cases. The others' mean misses were: HISS 0.36 eV (17%), r²SCAN 0.39 eV (18%). At the Si and Ge of a channel, its barriers counted from H₂ in the gas were on average 0.33 eV too low (21%), and its energies to free an H atom 0.48 eV too high (18%). Some of the measured barriers count from H₂ dissolved in the oxide, which could move that first error by 0.1 eV (6%) either way. Those are all in Si, SiGe, SiC or SiO₂, and no other material's, passivant's or step's energy was checked."}], "members": [{"member": "H that leaves", "note": "The step is H in the S vacancy → the vacancy + H on a nearby anion, in a cell of charge +1. In HSE06 and r²SCAN an atom over 5 Å away moves by over 0.4 Å between the ends, so the energies may include a change in the stack itself.", "HSE06": 1.7, "HISS": 1.75, "r²SCAN": 1.66}, {"member": "H₂", "note": "The step is the S vacancy + H₂ → 2 H on its cations. In HSE06 the top still has the start's bonds unstretched. They change between other images, where a top of their own wasn't climbed, and could be higher.", "HSE06": 0.67, "HISS": 0.56, "r²SCAN": 0.77, "RPBE": 0.94}, {"member": "a proton that strips its H", "note": "The step is H in the S vacancy + H on a nearby anion → the vacancy + H₂, in a cell of charge +2. In HSE06 and r²SCAN the end's H₂ is stretched, so it is bound to the site and not free.", "HSE06": 0.26, "HISS": 0.32, "r²SCAN": 0.27}], "agreement": {"margin": 0.05, "all methods": {"on_each_member's_sign": {"agree": 3, "disagree": 0}, "on_each_pair's_order": {"agree": 3, "disagree": 0}}, "HISS against HSE06": {"on_each_member's_sign": {"agree": 3, "disagree": 0}, "on_each_pair's_order": {"agree": 3, "disagree": 0}, "mean_difference": 0.0, "mean_absolute_difference_as_percent_of_the_mean_size": 8.4, "mean_absolute_difference_in_changes_between_members_as_percent_of_their_mean_size": 11.8}, "r²SCAN against HSE06": {"on_each_member's_sign": {"agree": 3, "disagree": 0}, "on_each_pair's_order": {"agree": 3, "disagree": 0}, "mean_difference": 0.0233, "mean_absolute_difference_as_percent_of_the_mean_size": 5.7, "mean_absolute_difference_in_changes_between_members_as_percent_of_their_mean_size": 9.7}}}, {"quantity": "the reverse barrier, in eV", "methods_and_checks": [{"for": ["H that leaves", "a proton that strips its H"], "about": "Plane-wave PAW DFT, with waves that fade out about a cutoff of 510 eV and end at 561, the one k-point (¼, ¼, ¼) and 0.01 eV of Gaussian smearing. A learned potential proposed each route, and r²SCAN and HSE06 each relaxed its ends and its elastic band, unless a member's note says otherwise. The other hybrids are single points on HSE06's path, and the other functionals on r²SCAN's. Each member has its own lowest route, so the partner atoms can differ, as well as what the series changes. A route has a start and an end. Each is this route's own local minimum, with the reactants or the products side by side, and their lowest form can lie well under it. In this stack r²SCAN has rVV10 and HSE06 has D3(BJ), and the others have no dispersion. Against 10 measured activation energies of H₂'s reaction with dangling bonds and of the H's loss, with zero-point terms, HSE06 was 0.35 eV off on average (16% of their size). That missed our marks, but beat predicting no change between like cases. The others' mean misses were: HISS 0.36 eV (17%), r²SCAN 0.39 eV (18%). At the Si and Ge of a channel, its barriers counted from H₂ in the gas were on average 0.33 eV too low (21%), and its energies to free an H atom 0.48 eV too high (18%). Some of the measured barriers count from H₂ dissolved in the oxide, which could move that first error by 0.1 eV (6%) either way. Those are all in Si, SiGe, SiC or SiO₂, and no other material's, passivant's or step's energy was checked."}, {"for": ["H₂"], "about": "Plane-wave PAW DFT, with waves that fade out about a cutoff of 510 eV and end at 561, the one k-point (¼, ¼, ¼) and 0.01 eV of Gaussian smearing. A learned potential proposed each route, and r²SCAN and HSE06 each relaxed its ends and its elastic band, unless a member's note says otherwise. The other hybrids are single points on HSE06's path, and the other functionals on r²SCAN's. Each member has its own lowest route, so the partner atoms can differ, as well as what the series changes. A route has a start and an end. Each is this route's own local minimum, with the reactants or the products side by side, and their lowest form can lie well under it. A site alone was relaxed once from the clean stack's structure, with no search for lower forms. In this stack r²SCAN has rVV10 and HSE06 has D3(BJ), and the others have no dispersion. Against 10 measured activation energies of H₂'s reaction with dangling bonds and of the H's loss, with zero-point terms, HSE06 was 0.35 eV off on average (16% of their size). That missed our marks, but beat predicting no change between like cases. The others' mean misses were: HISS 0.36 eV (17%), r²SCAN 0.39 eV (18%). At the Si and Ge of a channel, its barriers counted from H₂ in the gas were on average 0.33 eV too low (21%), and its energies to free an H atom 0.48 eV too high (18%). Some of the measured barriers count from H₂ dissolved in the oxide, which could move that first error by 0.1 eV (6%) either way. Those are all in Si, SiGe, SiC or SiO₂, and no other material's, passivant's or step's energy was checked."}], "members": [{"member": "H that leaves", "note": "The step is H in the S vacancy → the vacancy + H on a nearby anion, in a cell of charge +1. In HSE06 and r²SCAN an atom over 5 Å away moves by over 0.4 Å between the ends, so the energies may include a change in the stack itself.", "HSE06": 1.29, "HISS": 1.4, "r²SCAN": 1.2}, {"member": "H₂", "note": "The step is the S vacancy + H₂ → 2 H on its cations. In HSE06 the top still has the start's bonds unstretched. They change between other images, where a top of their own wasn't climbed, and could be higher.", "HSE06": 1.05, "HISS": 0.86, "r²SCAN": 0.94, "RPBE": 0.81}, {"member": "a proton that strips its H", "note": "The step is H in the S vacancy + H on a nearby anion → the vacancy + H₂, in a cell of charge +2. In HSE06 and r²SCAN the end's H₂ is stretched, so it is bound to the site and not free.", "HSE06": 0.07, "HISS": 0.1, "r²SCAN": 0.08}], "agreement": {"margin": 0.05, "all methods": {"on_each_member's_sign": {"agree": 3, "disagree": 0}, "on_each_pair's_order": {"agree": 3, "disagree": 0}}, "HISS against HSE06": {"on_each_member's_sign": {"agree": 3, "disagree": 0}, "on_each_pair's_order": {"agree": 3, "disagree": 0}, "mean_difference": -0.0167, "mean_absolute_difference_as_percent_of_the_mean_size": 13.7, "mean_absolute_difference_in_changes_between_members_as_percent_of_their_mean_size": 24.6}, "r²SCAN against HSE06": {"on_each_member's_sign": {"agree": 3, "disagree": 0}, "on_each_pair's_order": {"agree": 3, "disagree": 0}, "mean_difference": -0.0633, "mean_absolute_difference_as_percent_of_the_mean_size": 8.7, "mean_absolute_difference_in_changes_between_members_as_percent_of_their_mean_size": 9.8}}}, {"quantity": "the reaction energy, in eV", "methods_and_checks": [{"for": ["H that leaves", "a proton that strips its H"], "about": "Plane-wave PAW DFT, with waves that fade out about a cutoff of 510 eV and end at 561, the one k-point (¼, ¼, ¼) and 0.01 eV of Gaussian smearing. A learned potential proposed each route, and r²SCAN and HSE06 each relaxed its ends and its elastic band, unless a member's note says otherwise. The other hybrids are single points on HSE06's path, and the other functionals on r²SCAN's. Each member has its own lowest route, so the partner atoms can differ, as well as what the series changes. A route has a start and an end. Each is this route's own local minimum, with the reactants or the products side by side, and their lowest form can lie well under it. In this stack r²SCAN has rVV10 and HSE06 has D3(BJ), and the others have no dispersion. Against 10 measured activation energies of H₂'s reaction with dangling bonds and of the H's loss, with zero-point terms, HSE06 was 0.35 eV off on average (16% of their size). That missed our marks, but beat predicting no change between like cases. The others' mean misses were: HISS 0.36 eV (17%), r²SCAN 0.39 eV (18%). At the Si and Ge of a channel, its barriers counted from H₂ in the gas were on average 0.33 eV too low (21%), and its energies to free an H atom 0.48 eV too high (18%). Some of the measured barriers count from H₂ dissolved in the oxide, which could move that first error by 0.1 eV (6%) either way. Those are all in Si, SiGe, SiC or SiO₂, and no other material's, passivant's or step's energy was checked."}, {"for": ["H₂"], "about": "Plane-wave PAW DFT, with waves that fade out about a cutoff of 510 eV and end at 561, the one k-point (¼, ¼, ¼) and 0.01 eV of Gaussian smearing. A learned potential proposed each route, and r²SCAN and HSE06 each relaxed its ends and its elastic band, unless a member's note says otherwise. The other hybrids are single points on HSE06's path, and the other functionals on r²SCAN's. Each member has its own lowest route, so the partner atoms can differ, as well as what the series changes. A route has a start and an end. Each is this route's own local minimum, with the reactants or the products side by side, and their lowest form can lie well under it. A site alone was relaxed once from the clean stack's structure, with no search for lower forms. In this stack r²SCAN has rVV10 and HSE06 has D3(BJ), and the others have no dispersion. Against 10 measured activation energies of H₂'s reaction with dangling bonds and of the H's loss, with zero-point terms, HSE06 was 0.35 eV off on average (16% of their size). That missed our marks, but beat predicting no change between like cases. The others' mean misses were: HISS 0.36 eV (17%), r²SCAN 0.39 eV (18%). At the Si and Ge of a channel, its barriers counted from H₂ in the gas were on average 0.33 eV too low (21%), and its energies to free an H atom 0.48 eV too high (18%). Some of the measured barriers count from H₂ dissolved in the oxide, which could move that first error by 0.1 eV (6%) either way. Those are all in Si, SiGe, SiC or SiO₂, and no other material's, passivant's or step's energy was checked."}], "members": [{"member": "H that leaves", "note": "The step is H in the S vacancy → the vacancy + H on a nearby anion, in a cell of charge +1. In HSE06 and r²SCAN an atom over 5 Å away moves by over 0.4 Å between the ends, so the energies may include a change in the stack itself.", "HSE06": 0.41, "HISS": 0.35, "r²SCAN": 0.46}, {"member": "H₂", "note": "The step is the S vacancy + H₂ → 2 H on its cations. In HSE06 the top still has the start's bonds unstretched. They change between other images, where a top of their own wasn't climbed, and could be higher.", "HSE06": -0.38, "HISS": -0.3, "r²SCAN": -0.17, "RPBE": 0.13}, {"member": "a proton that strips its H", "note": "The step is H in the S vacancy + H on a nearby anion → the vacancy + H₂, in a cell of charge +2. In HSE06 and r²SCAN the end's H₂ is stretched, so it is bound to the site and not free.", "HSE06": 0.19, "HISS": 0.22, "r²SCAN": 0.19}], "agreement": {"margin": 0.05, "all methods": {"on_each_member's_sign": {"agree": 2, "disagree": 1}, "on_each_pair's_order": {"agree": 3, "disagree": 0}}, "HISS against HSE06": {"on_each_member's_sign": {"agree": 3, "disagree": 0}, "on_each_pair's_order": {"agree": 3, "disagree": 0}, "mean_difference": 0.0167, "mean_absolute_difference_as_percent_of_the_mean_size": 17.3, "mean_absolute_difference_in_changes_between_members_as_percent_of_their_mean_size": 17.7}, "r²SCAN against HSE06": {"on_each_member's_sign": {"agree": 3, "disagree": 0}, "on_each_pair's_order": {"agree": 3, "disagree": 0}, "mean_difference": 0.0867, "mean_absolute_difference_as_percent_of_the_mean_size": 26.5, "mean_absolute_difference_in_changes_between_members_as_percent_of_their_mean_size": 26.6}}}]}